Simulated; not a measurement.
{"formula": "Fr2NpBr6", "space_group": "Fm-3m", "property": "band gap", "method": {"name": "HSE06, without phonons or spin–orbit coupling", "program": "dft", "known_error": "We have no test on such magnets, and in our tests on four magnetic dioxides of actinides HSE06 missed the measured gap by 0.3 eV on average."}, "notes": ["Whether the gap is direct is judged in the zone of the magnetic cell, which is twice as large as the crystal's primitive cell and folds its bands.", "Spin–orbit coupling, which is left out, splits a partly filled f shell, and may change this gap markedly.", "The remaining notes are on the crystal's structure and ground state.", "Nearly all the compounds of Fr from which the hull is built are copies of like elements' compounds, so a missing competing phase is likelier than usual.", "A partly filled 5f shell has several states in r²SCAN, and a calculation can end in one that is up to 0.1 eV per atom above the lowest, with another gap and another ranking of the magnetic orders.", "The ground state's moments on neptunium are the spins alone, without the orbital moments that spin–orbit coupling brings. The real moments on neptunium, and their order, may be quite different, or they may vanish.", "r²SCAN puts the filled 5f levels of neptunium too high and the empty ones too low, so the real gap may be much wider than r²SCAN's, as it was by 1.5 to 2 eV in our tests of three dioxides.", "r²SCAN+rVV10 can choose the wrong magnetic order, or give one to a crystal that really has none."], "caution": "Some of these results are doubtful; see the notes after them.", "structure": {"cell": {"a": 11.07}, "sites": [["Fr", "8c", 0.25, 0.25, 0.25], ["Np", "4a", 0, 0, 0], ["Br", "24e", 0.2494, 0, 0]], "relaxed_in": "r²SCAN+rVV10", "starting_structure": "a guess, made by putting other elements into another crystal's structure, with its cell estimated from like compounds, by learned potentials and a fit to DFT's volumes"}, "values": {"band_gap_eV": 3.26, "gap_type": "indirect", "least_direct_gap_eV": 3.3, "band_gap_with_spin_orbit_eV": null}, "ground_state": {"method": "r²SCAN+rVV10", "program": "dft", "energy_above_hull_meV_per_atom": 0, "band_gap_eV": 1.74, "band_gap_with_spin_orbit_eV": 1.55, "magnetic_order": "antiferromagnetic"}, "notes_on_the_results": {"notes": ["HSE06's state is the lower of two that were found with the d or f orbitals filled differently, by 69 meV per atom.", "HSE06 with spin–orbit coupling isn't set up here for magnets. The change that the coupling makes in r²SCAN+rVV10 would leave a gap of 3.07 eV, but what it does to this partly filled shell there needn't hold in HSE06.", "The remaining notes are on the crystal's structure and ground state.", "The spins lie 7.8 Å or more apart and hardly couple, so they would be paramagnetic at all but the lowest temperatures."]}, "run_times": {"this_property": ["HSE06 single point with band energies, 2 runs (18 atoms, 8 k-points, bands at 2 k-points, spin-polarised): 4.1 to 4.5 min each on 32 vCPUs (Intel Xeon).", "PBEsol+U single point, 2 runs (18 atoms, 4 k-points, spin-polarised): 29 to 35 s each on 4 vCPUs (Intel Xeon).", "PBEsol+U search for the lowest filling of the orbitals (18 atoms, 4 k-points, spin-polarised, light settings): 2.4 min on 4 vCPUs (Intel Xeon).", "Together these used 4.8 vCPU-hours."]}}